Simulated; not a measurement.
{"formula": "ScB12", "space_group": "Fm-3m", "property": "Bader charges", "method": {"name": "r²SCAN, with Bader's analysis of the density", "program": "our DFT code", "known_error": "In our tests on over 100 crystals, our DFT code's and VASP's mean charges of an element differed by 0.01 e in the median, and by about 0.3 e at most, in perchlorates, where our DFT code's match a calculation with all the electrons."}, "notes": ["A Bader charge is not an oxidation state: in a salt it's usually smaller, and in an alloy it also counts how the atoms share the space.", "Our own script averages the atoms' charges, and gives any maximum of the density on a bond between two like atoms of a non-metal or metalloid to those atoms.", "Electrons between the atoms, as in an electride, count as an atom's unless the density has a maximum there."], "values": {"mean_charges_e": {"Sc": 1.77, "B": -0.15}, "mean_basin_volumes_Å3": {"Sc": 9.7, "B": 7.6}}, "structure": {"cell": {"a": 7.4}, "sites": [["Sc", "4a", 0, 0, 0], ["B", "48i", 0.5, 0.1693, 0.1693]], "relaxed_in": "r²SCAN", "starting_structure": "a measured one from the Crystallography Open Database"}, "ground_state": {"method": "r²SCAN", "program": "our DFT code", "energy_above_hull_meV_per_atom": 0, "magnetic_order": "none"}, "run_times": {"this_property": ["Our DFT code, r²SCAN single point with Bader charges (13 atoms, 1,024 k-points): 8 s on 4 vCPUs (AMD EPYC)."]}}